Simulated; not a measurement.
{"formula": "MnBe12", "space_group": "I4/mmm", "property": "magnetic ground state among collinear orders", "method": {"name": "r²SCAN", "program": "dft", "known_error": "On metals of V to Ni other than oxides and halides in our tests, it told rightly whether a magnet has a net moment or is an antiferromagnet in 82 of 96, made strong magnets' net moments 14% too large on average, and gave moments to 13 of 22 that have no magnetic order. Its competing phases and elements may have used one too. Put on one zero, their energies agreed within 0.13 meV per atom in nine of ten, but about one magnetic run in fifty ended in another state."}, "notes": ["The moments are spins alone, and a site's is that within a sphere whose radius is about 0.4 of its atom's shortest bond.", "A label such as Be2 counts that element's sites, in the structure's order.", "The polarisation is averaged over about 0.1 eV.", "Moments that are too large can reverse the polarisation's sign, as they do in iron.", "In our tests r²SCAN made most magnetic metals' net moments too large, a few by over half. A weak moment can be several times too large, and even a large one may not be real."], "caution": "Some of these results are doubtful; see the notes after them.", "structure": {"cell": {"a": 7.211, "c": 4.114}, "sites": [["Mn", "2a", 0, 0, 0], ["Be", "8f", 0.25, 0.25, 0.25], ["Be", "8i", 0.3482, 0, 0], ["Be", "8j", 0.2857, 0.5, 0]], "relaxed_in": "r²SCAN", "starting_structure": "a calculated one from the Materials Project"}, "values": {"magnetic_order": "ferromagnetic", "kind_of_order_is_decided_in_this_method": true, "net_moment_μB_per_formula_unit": 2.04, "magnetisation_T": 0.22, "site_moments_μB": {"Mn": 2.77, "Be2": -0.04, "Be3": -0.04}, "spin_polarisation_at_fermi_level_percent": 3, "list_of_orders": [{"order": "parallel spins", "energy_meV_per_magnetic_atom": 0}, {"order": "spins opposed in none of the Mn–Mn pairs at 4.12 Å, 1/4 at 5.50 Å and half at 7.21 Å", "energy_meV_per_magnetic_atom": 59}, {"order": "spins opposed in none of the Mn–Mn pairs at 4.12 Å, half at 5.50 Å and all at 7.21 Å", "energy_meV_per_magnetic_atom": 141}, {"order": "spins opposed in all of the Mn–Mn pairs at 4.12 Å, half at 5.50 Å and half at 7.21 Å", "energy_meV_per_magnetic_atom": 152}]}, "ground_state": {"method": "r²SCAN", "program": "dft", "energy_above_hull_meV_per_atom": 9}, "notes_on_the_results": {"notes": ["By their coarse meshes of k-points, the list's energies can be several meV off.", "This is the lowest state found from seven collinear starts. The list's distances and energies, per Mn, are from rougher runs with fewer k-points, on the structure relaxed from parallel spins. With the two compared states relaxed and with the full k-points, the best other state of short period lies 128 meV per Mn higher. An order that turns over less often, as with two layers up and two down, lies closer to parallel spins, at +54 meV per Mn with the full k-points, but isn't counted as the best other state. The list leaves out further states, from +188 up."]}}